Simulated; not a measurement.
{"formula": "MgZn2Ti3O8", "space_group": "C2/m", "property": "electronic permittivity and Born charges", "method": {"name": "HSE06 perturbation theory, with the ions held, on the structure from r²SCAN+U (U = 1.4 eV on Ti), in its magnetic order", "program": "dft", "known_error": "In our tests of HSE06 on 15 magnetic insulators, beside four in which it gave no value or didn't finish, the electronic permittivity was typically 6% from the measured one, and no crystal's mean error was much over 10%, except in two compounds of Eu, whose values were 20 and 51% too high."}, "notes": ["The indices and the reflectance, at normal incidence, hold well below the gap and above the vibrations, and the polarisability is by Clausius and Mossotti's relation. A single permittivity is a mean over directions, and the single index and the reflectance follow from the mean electronic permittivity. The principal indices are listed lowest first, and the birefringence is their spread.", "Tensors have x along a and y in the plane of a and b, and a Born tensor is that of the atom at its site's listed position, with a row for each direction of the field. An element's sites are numbered in the structure's order.", "The structure's stability wasn't tested in HSE06.", "The remaining notes are on the crystal's structure and ground state.", "r²SCAN+U can choose the wrong magnetic order, or give one to a crystal that really has none.", "A U can give moments to a compound with one d electron that really has none, as it does the metal SrVO₃, and VO₂, whose ions really pair.", "With a U, an order of the d orbitals can distort a crystal far more than it really does."], "caution": "Some of these results are doubtful; see the notes after them.", "values": {"electronic_permittivity": 5.28, "refractive_index": 2.3, "principal_refractive_indices": [1.99, 2.288, 2.578], "birefringence": 0.588, "reflectance_below_the_gap": 0.155, "electronic_polarisability_Å3_per_formula_unit": 21.4, "electronic_permittivity_tensor": [[6.65, 0, 0], [0, 5.23, 0], [0, 0, 3.96]], "born_charges_e": [{"site": "Mg", "mean": 1.99, "tensor": [[1.73, 0, -0.07], [0, 1.53, 0], [-0.04, 0, 2.71]]}, {"site": "Zn", "mean": 2.38, "tensor": [[2.18, 0, -0.03], [0, 2.35, 0], [0.05, 0, 2.61]]}, {"site": "Ti1", "mean": 6.51, "tensor": [[9.66, 0, -0.62], [0, 6.01, 0], [-0.31, 0, 3.86]]}, {"site": "Ti2", "mean": 2.71, "tensor": [[1.97, -0.98, 0.02], [-0.65, 3.77, 0.99], [-0.14, 0.57, 2.39]]}, {"site": "O1", "mean": -2.37, "tensor": [[-2.31, 0, 0.87], [0, -2.45, 0], [-0.2, 0, -2.35]]}, {"site": "O2", "mean": -2.33, "tensor": [[-2.17, 0, 0.51], [0, -2.85, 0], [0.43, 0, -1.96]]}, {"site": "O3", "mean": -2.32, "tensor": [[-2.68, 0.09, -0.51], [-0.46, -2.3, 0.27], [0.02, 0.51, -1.99]]}]}, "structure": {"cell": {"a": 10.315, "b": 6.004, "c": 5.97, "beta": 124.6}, "sites": [["Mg", "2a", 0, 0, 0], ["Zn", "4i", 0.3775, 0, 0.1325], ["Ti", "2c", 0, 0, 0.5], ["Ti", "4f", 0.25, 0.25, 0.5], ["O", "4i", 0.2374, 0, 0.7284], ["O", "4i", 0.2444, 0, 0.2756], ["O", "8j", 0.0066, 0.2275, 0.2668]], "relaxed_in": "r²SCAN+U (U = 1.4 eV on Ti)", "starting_structure": "a calculated one from the Materials Project"}, "ground_state": {"method": "r²SCAN+U", "program": "dft", "energy_above_hull_meV_per_atom": 32, "magnetic_order": "antiferromagnetic"}, "notes_on_the_results": {"notes": ["Where the gap without exact exchange is narrow or closed, as it is here, HSE06's electronic permittivity can be far off.", "The remaining notes are on the crystal's structure and ground state.", "The crystal's relaxation began in space group R-3m with 14 atoms in the primitive cell, and didn't keep that symmetry.", "Learned potentials relaxed some other structures of this formula and put them higher, and DFT didn't calculate them, so one may still be lower."]}, "run_times": {"this_property": ["HSE06 single point (28 atoms, 36 k-points, spin-polarised): 18 min on 16 vCPUs (Intel Xeon).", "HSE06 DFPT permittivity and Born charges with their ground state (28 atoms, 36 k-points, further k-points of its own for the field's response, spin-polarised): 35 min on 32 vCPUs (Intel Xeon).", "Together these used 23 vCPU-hours."]}}